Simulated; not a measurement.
{"formula": "TiFeCo2", "space_group": "P4/mmm", "property": "plasma frequency and Fermi velocity", "method": {"name": "r²SCAN", "program": "The DFT code and BoltzTraP2 26.3.1", "known_error": "In our tests on 28 metals, its plasma frequencies missed the measured ones by 13% in the median and were mostly too high, most of all in the magnets Fe and FeSn, at 1.7 and 2.6 times the measured."}, "notes": ["BoltzTraP2 interpolated the bands from 354 irreducible k-points. The sums over the Fermi surface are at 300 K, without spin–orbit coupling. The plasma frequency is Drude's, unscreened. All electrons are taken to have one mean free path λ, which isn't calculated. Correlations that make electrons heavier are left out.", "These are the figures of the magnetic order that is given, and can change much with that order.", "The remaining notes are on the crystal's structure and ground state.", "r²SCAN puts the magnetic metals Cr, Fe and Co too low in energy beside many of their compounds, so one that has been made can seem unstable, most of all where that element is among its competing phases.", "r²SCAN can give a metal moments that are too large, or that the real one lacks, and can choose the wrong order."], "values": {"plasma_frequency_eV": 4.17, "rms_fermi_velocity_1e5_m_per_s": 4.92, "resistivity_times_mean_free_path_1e-16_ohm_m2": 14.4, "lowest_plasma_frequency_eV": 3.88, "highest_plasma_frequency_eV": 4.69, "resistivity_times_mean_free_path_along_best_axis_1e-16_ohm_m2": 11.4, "resistivity_times_mean_free_path_along_worst_axis_1e-16_ohm_m2": 16.5, "spin_polarisation_of_current_percent": 55}, "structure": {"cell": {"a": 2.925, "c": 5.797}, "sites": [["Ti", "1a", 0, 0, 0], ["Fe", "1b", 0, 0, 0.5], ["Co", "2h", 0.5, 0.5, 0.2627]], "relaxed_in": "r²SCAN", "starting_structure": "a calculated one from the Alexandria database"}, "ground_state": {"method": "r²SCAN", "program": "dft", "energy_above_hull_meV_per_atom": 13, "magnetic_order": "ferromagnetic"}, "notes_on_the_results": {"notes": ["The plasma frequency is 3.88 eV in the ab plane and 4.69 along c, with a root mean square of 4.17.", "The resistivity times λ is 16.5 × 10⁻¹⁶ Ω m² in the ab plane and 11.4 along c, with a harmonic mean of 14.4.", "The mean plasma frequency is 3.67 eV for the majority spin and 1.98 eV for the minority spin, which add in squares. In these sums the two spins have 0.23 and 0.11 states per eV and atom, with root-mean-square velocities of 5.22 and 4.18 × 10⁵ m/s. With one relaxation time, the current's spin polarisation is 55%, in favour of the majority spin.", "The remaining notes are on the crystal's structure and ground state.", "Another structure of this formula, one built by analogy with a form of TiMnCo₂, in space group Fm-3m, lies 6 meV per atom below the crystal."]}, "run_times": {"this_property": ["r²SCAN single point with band energies (4 atoms, 4,096 k-points, bands at 147 k-points, spin-polarised): 28 s on 4 vCPUs (AMD EPYC).", "r²SCAN single point with band energies, 2 runs (4 atoms, 4,096 k-points, spin-polarised): 11 s (bands at 354 k-points) and 11 s (bands at 320 k-points) on 16 vCPUs (AMD EPYC).", "BoltzTraP2, band interpolation and Boltzmann transport, 2 runs (4 atoms, 9 bands): 8 s (147 irreducible k-points) and 10 s (354 irreducible k-points) on 4 vCPUs (AMD EPYC).", "Together these used 8.9 vCPU-minutes."]}}